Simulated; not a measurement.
{"formula": "C4H4Li2O6", "space_group": "C222_1", "property": "band gap", "method": {"name": "HSE06, without phonons or spin–orbit coupling, but for the values that name the coupling", "program": "dft"}, "notes": ["HSE06's band edges were sought on its k-mesh, at points where the ground state's bands lie at or near their edges, and where its own levels pointed to a narrower gap. So a place that symmetry doesn't fix is usually taken from those bands, and is only rough.", "Coordinates of k are in the reciprocal axes of the conventional cell.", "The remaining notes are on the crystal's structure and ground state.", "Another structure of this formula may hold other molecules, as an isomer does, and then isn't a form of the same compound."], "caution": "The crystal's structure or ground state is in some doubt; see the notes after the results.", "structure": {"cell": {"a": 5.544, "b": 9.076, "c": 11.794}, "sites": [["Li", "8c", 0.0937, 0.2062, 0.0679], ["H", "8c", 0.0799, 0.4174, 0.8399], ["H", "8c", 0.1355, 0.077, 0.6475], ["C", "8c", 0.027, 0.4709, 0.1852], ["C", "8c", 0.2056, 0.4296, 0.3763], ["O", "8c", 0.119, 0.0163, 0.1345], ["O", "8c", 0.2097, 0.3113, 0.4321], ["O", "8c", 0.21, 0.369, 0.1556]], "relaxed_in": "r²SCAN+rVV10", "starting_structure": "a measured one from the Crystallography Open Database"}, "values": {"band_gap_eV": 6.24, "gap_type": "indirect", "valence_top_at": "near k = (0.22, 1, 0)", "conduction_bottom_at": "near k = (0.56, 0, 0)", "least_direct_gap_eV": 6.28, "least_direct_gap_at": "near k = (0.67, 0, 0)", "band_gap_with_spin_orbit_eV": 6.24}, "ground_state": {"method": "r²SCAN+rVV10", "program": "dft", "energy_above_hull_meV_per_atom": 134, "band_gap_eV": 4.92, "magnetic_order": "none"}, "notes_on_the_results": {"notes": ["At their nearest, the two edges' k-points lie 0.25 Å⁻¹ apart.", "Spin–orbit coupling doesn't change the gap in r²SCAN on this structure, and so is taken not to change HSE06's.", "The remaining notes are on the crystal's structure and ground state.", "Another structure of this formula, a measured one (COD 4508049) in space group P2_1/c, lies 10 meV per atom below the crystal."], "on_the_method": {"known_error": "In our tests on 19 crystals other than halides to which it gave over 6 eV, HSE06 missed the measured gap, mostly an edge of absorption, by 0.65 eV on average, and was usually too narrow."}}, "run_times": {"this_property": ["HSE06 single point with band energies (32 atoms, 24 k-points, bands at 5 k-points): 29 s on 16 vCPUs (AMD EPYC).", "r²SCAN single point (32 atoms, 30 k-points): 15 s on 4 vCPUs (AMD EPYC).", "r²SCAN single point (32 atoms, 120 k-points): 12 s on 16 vCPUs (AMD EPYC).", "r²SCAN single point with band energies, 2 runs (32 atoms, 30 k-points): 11 s (bands at 19 k-points) and 17 s (bands at 60 k-points) on 16 vCPUs (AMD EPYC).", "r²SCAN single point with band energies (32 atoms, 30 k-points, bands at 12 k-points): 18 s on 4 vCPUs (AMD EPYC).", "r²SCAN+SOC single point with band energies (32 atoms, 30 k-points, with a search for the band edges over many further k-points): 93 s on 16 vCPUs (AMD EPYC).", "Together these used 45 vCPU-minutes.", "Of these, the runs added for a study of the band edges with spin–orbit coupling (methods run: r²SCAN, r²SCAN+SOC) used 38 vCPU-minutes.", "A calculation may also rest on runs that weren't added for it."]}}